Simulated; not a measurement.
{"formula": "Dy3Al2", "space_group": "P4_2/mnm", "property": "relaxed structure and formation energy", "method": {"name": "r²SCAN", "program": "our DFT code", "known_error": "On compounds of trivalent lanthanides with 4f in the core in our tests, it missed measured volumes by 1.5% and five formation enthalpies by 0.1 eV per atom on average. Its competing phases and elements may have used one too. Put on one zero, their energies agreed within 0.13 meV per atom in nine of ten, but about one magnetic run in fifty ended in another state."}, "notes": ["A learned potential took the relaxation's first steps, and DFT finished it. No distortion of lower symmetry was looked for, except any that an order of spins or orbitals brings, so the crystal may be unstable against one.", "The hull is built from a list of measured and predicted phases of these elements, in the same method. Most of those were relaxed by a learned potential and then loosely by DFT, which in a few left the potential's cell as it was.", "The states at the Fermi level are averaged over about 0.1 eV.", "A label such as Dy1 counts that element's sites, in the structure's order.", "Dy is calculated as trivalent, with its 4f electrons held in the core, so their moment and levels are left out. Its PAW file is pslibrary's, regenerated with an added f projector that was set by agreement with VASP."], "caution": "Some of these results are doubtful; see the notes after them.", "structure": {"cell": {"a": 8.213, "c": 7.594}, "sites": [["Dy", "4d", 0, 0.5, 0.25], ["Dy", "4f", 0.1508, 0.1508, 0], ["Dy", "4g", 0.2977, 0.7023, 0], ["Al", "8j", 0.3817, 0.3817, 0.1947]], "relaxed_in": "r²SCAN", "before_relaxation": {"source": "a calculated one from the Materials Project", "space_group": "P4_2/mnm", "cell": {"a": 8.192, "c": 7.622}, "sites": [["Dy", "4d", 0, 0.5, 0.25], ["Dy", "4f", 0.1508, 0.1508, 0], ["Dy", "4g", 0.2983, 0.7017, 0], ["Al", "8j", 0.3817, 0.3817, 0.1952]]}}, "values": {"formation_energy_eV_per_atom": -0.378, "energy_above_hull_meV_per_atom": 15, "band_gap_eV": 0.0, "states_at_fermi_level_per_eV_per_atom": 0.69, "unenhanced_sommerfeld_coefficient_mJ_per_K2_per_mol_of_atoms": 1.62, "density_g_per_cm3": 7.02, "volume_Å3_per_atom": 25.61, "magnetic_order_without_4f_moments": "antiferromagnetic", "kind_of_order_is_decided_in_this_method": true, "net_moment_without_4f_moments_μB_per_formula_unit": 0.0, "dimensions_of_bonding": 3, "is_polar": false, "nearest_neighbours_Å": {"Al–Al": 2.75, "Dy–Al": 3.06}, "neighbours": {"Dy1": "4 Al at 3.31 Å and 10 Dy (4 at 3.51, 4 at 3.66 and 2 at 3.80 Å)", "Dy2": "6 Al (2 at 3.06 and 4 at 3.21 Å) and 9 Dy at 3.50 to 3.88 Å", "Dy3": "6 Al (4 at 3.10 and 2 at 3.12 Å) and 8 Dy (4 at 3.51, 2 at 3.84 and 2 at 3.88 Å)", "Al": "2 Al at 2.75 and 2.96 Å and 8 Dy at 3.06 to 3.31 Å"}, "lowest_mixture_of_other_formulas": [{"formula": "Dy2Al", "space_group": "Pnma", "share_of_atoms": 0.6, "formation_energy_eV_per_atom": -0.337, "structure_is_from": "the Materials Project"}, {"formula": "DyAl", "space_group": "Pbcm", "share_of_atoms": 0.4, "formation_energy_eV_per_atom": -0.478, "structure_is_from": "the Materials Project"}], "energy_above_that_mixture_meV_per_atom": 15}, "measured": ["The measured Curie temperature is 76 K, by magnetisation measurements, on a levitation-melted sample (Barbara et al., Journal of Applied Physics, 1968). The calculation holds the 4f electrons of Dy in the core, and so leaves out their moments.", "Measured on Dy3Al2 (phase not stated): density 7.135 g/cm³ (X-ray density)."], "notes_on_the_results": {"notes": ["Its only moments lie outside the 4f shells of Dy. The real crystal's order would be set by the 4f moments, which are left out.", "The formation energy is relative to hcp Dy (with weak ferromagnetic 5d moments in r²SCAN; another order or stacking of that metal may lie slightly lower) and fcc Al.", "Learned potentials relaxed some other structures of this formula and put them higher, and DFT didn't calculate them, so one may still be lower. The nearest is in space group I4/mcm, and is estimated to lie about 5 meV per atom higher.", "The relaxed crystal is itself among the listed phases, one from the Materials Project, and the Materials Project or the COD lists a sample in its space group.", "Formation energies here have false steps from one lanthanide to the next. The energy above the hull mostly cancels these steps. These calculations overstate the lanthanides' contraction. In our r²SCAN tests against measured cells, insulators' volumes were typically 2% too large with Pr or Nd and 1 to 2% too small with Dy to Tm, against 0.5% too large with Y, La or Lu.", "Only some starts reach its moments, and DFT often gives such a metal moments that the real one lacks, so this one's may not be real."]}, "run_times": {"relaxation_and_ground_state": ["The learned potential PET-OMat, first guess at the structure, which DFT may not use (20 atoms): 8 s on 4 vCPUs (AMD EPYC).", "Our DFT code, r²SCAN single point (20 atoms, 3×3×3 k-mesh, spin-polarised): 57 s on 4 vCPUs (AMD EPYC).", "Our DFT code, r²SCAN single point (20 atoms, 72 k-points, spin-polarised, light settings): 36 s on 16 vCPUs (AMD EPYC).", "Our DFT code, r²SCAN relaxation, 2 runs (20 atoms): 14 s (5×5×5 k-mesh, 5 steps) and 2.8 min (180 k-points, spin-polarised, 4 steps) on 16 vCPUs (AMD EPYC).", "Our DFT code, r²SCAN single point, 15 runs (20 atoms): from 11 s (180 k-points) to 2.3 min (180 k-points, spin-polarised) on 16 vCPUs (AMD EPYC), summing to 9.1 min.", "Our DFT code, r²SCAN single point (20 atoms, 72 k-points, light settings): 13 s on 4 vCPUs (AMD EPYC).", "Our DFT code, r²SCAN single point with band energies (20 atoms, 180 k-points, bands at 114 k-points, spin-polarised): 3.2 min on 16 vCPUs (AMD EPYC).", "Together these used 4.3 vCPU-hours."]}}